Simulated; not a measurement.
{"formula": "Ti", "space_group": "P6_3/mmc", "property": "barrier to an atom's migration", "of": {"atom": "Ti", "mechanism": "interstitial", "path": "the easiest"}, "method": {"name": "r²SCAN in a supercell, on paths from nudged elastic bands in the learned potential PET-MAD", "program": "The DFT code, with UPET 0.3.1 and ASE 3.30 for the paths"}, "notes": ["The barrier is the least energy, above the lowest form of one isolated interstitial, at which the hops that were found join into an endless path. The energy to make the interstitial, its binding to other defects, and zero-point motion are left out.", "The supercell has 48 atoms and repeats every 9.3 Å, with the crystal's lattice held. The interstitial is neutral, since the crystal is a metal.", "The potential's own values, the hops' lengths and the size corrections come from structures that the learned potential PET-MAD relaxed and DFT didn't. The potential was trained on r²SCAN.", "Each energy has its own size correction, for the strain between the defect and its periodic copies, which the potential finds in a cell of 288 atoms.", "The atoms may move in turn, so at the saddle the one that moves farthest needn't be in the bottleneck.", "Fixed settings of the search for hops, unless a run says otherwise: BFGS relaxes the defect's forms to 0.015 eV/Å or for 150 steps, whichever comes first. A band starts with 5 to 9 images between its ends, and has springs of 1 eV/Å² and the improved tangent. FIRE moves it to 0.3 eV/Å or for 25 steps, and then, with its top image climbing and looser limits for the others, to 0.04 eV/Å or for 80 steps. A band that passes a resting place is split there. A top image that hasn't settled is then moved on its own, by BFGS. A hop is given up if its ends relax to other places, if over 0.12 eV/Å is left on its top image, or if an atom jumps over 2.2 Å between images. In a larger cell BFGS relaxes each form and saddle to 0.01 eV/Å or for 110 steps, with a saddle kept from moving along its band. Any band still running 120 minutes into the search is stopped, and so is any relaxation at 180 minutes.", "Fixed settings of DFT's correction of a hop: it takes up to 10 quasi-Newton steps, which start from the potential's force constants and move no atom over 0.2 Å. They end once the next is predicted to change the energy by under 0.02 eV, or 0.06 after the last that is allowed, and that change is added. A saddle whose first forces reach 0.15 eV/Å (rms) is also tested by a step off it.", "The remaining notes are on the crystal's structure and ground state.", "A real form can lie above another if it is made at high pressure or temperature. DFT can also misrank two forms, as r²SCAN puts rutile above anatase, and hcp Co above bcc."], "caution": "Some of these results are doubtful; see the notes after them.", "values": {"barrier_eV": 0.34, "path_crosses_the_crystal": "in the ab plane", "hops_calculated_in_DFT": [{"between": "form A and form A", "atoms_move_by_Å": [1.7, 1.68], "saddle_above_the_lowest_form_eV": 0.34}], "neighbours_of_the_atom_that_moves_farthest": {"at_the_limiting_saddle": "3 Ti at 2.17 to 2.42 Å", "nearest_other_atom_there": "Ti at 2.79 Å", "nearest_Ti_when_it_is_on_its_lattice_site": "12 at 2.87 to 2.94 Å"}, "size_correction_in_the_barrier_eV": 0.03, "by_the_learned_potential_alone": {"barrier_eV": 0.26, "energies_along_the_limiting_hop_without_size_correction_eV": [0.0, 0.04, 0.17, 0.23, 0.17, 0.24, 0.18, 0.04, 0.0], "limiting_hop_bows_by_Å": 0.0}}, "structure": {"cell": {"a": 2.936, "c": 4.638}, "sites": [["Ti", "2c", "1/3", "2/3", 0.25]], "relaxed_in": "r²SCAN", "starting_structure": "a measured one from the Crystallography Open Database"}, "ground_state": {"method": "r²SCAN", "program": "dft", "energy_above_hull_meV_per_atom": 22, "magnetic_order": "none"}, "notes_on_the_results": {"notes": ["As the potential relaxes it, without DFT, the interstitial can rest in several forms. Form A is at (0.00, 0.00, 0.25), with 3 Ti at 2.23 Å. Form B, which is 0.50 eV higher, is a pair of Ti atoms 2.11 Å apart, in place of one on a site of Ti.", "The path passes a resting place that DFT didn't calculate, and that the potential, on a structure that it alone relaxed, puts within 0.17 eV of the lowest form. If DFT had it lower than that form, the barrier would be higher by the difference.", "In the potential, and before any correction for the cell's size, the limiting hop has a resting place on the way, 0.07 eV below the saddle.", "On the potential's interstitial and saddle, r²SCAN found forces of 0.18 eV/Å (rms). Relaxing them in r²SCAN moved atoms by up to 0.22 Å. That took 2 steps for the interstitial and 5 steps for the saddle.", "No barrier is given for all three directions, since the search in the learned potential failed to reach the saddle of a hop that may decide the barrier, and a second search, in PET-OMat, gave no sound path either.", "In the supercell the potential has 0.24 eV for the saddle that limits its own easiest path, and on the same structures, with no atom moved, a second potential, PET-OMat, has 0.35 eV.", "The search follows a limited number of forms and hops, and can miss a lower path. Of 8 candidate hops, 3 were followed to a saddle.", "The remaining notes are on the crystal's structure and ground state.", "The crystal lies 22 meV per atom above another structure of this formula, one from the Materials Project in space group P6/mmm."]}, "run_times": {"this_property": ["The learned potential PET-MAD, relaxations and nudged elastic bands for an interstitial's hops (49 atoms, at least 3 paths, minima and saddles relaxed again with 289 atoms): 3.3 min on 16 vCPUs (AMD EPYC).", "The learned potential PET-MAD, finite-difference Hessian to precondition DFT's steps, 2 runs (49 atoms): 24 to 40 s each on 4 vCPUs.", "r²SCAN single point, 10 runs (49 atoms, 80 k-points): 58 s to 5.4 min each on 16 vCPUs, summing to 29 min.", "Together these used 8.8 vCPU-hours."]}}